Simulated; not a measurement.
{"formula": "LaBi2O4Br", "space_group": "P4/mmm", "property": "orbital make-up of the electronic states", "method": {"name": "r²SCAN, with Löwdin's projections of the states", "program": "our DFT code", "known_error": "In our tests on 61 crystals, our DFT code and VASP agreed within 0.05 eV on a centre and 1 point on a share nine times in ten, but another choice of orbitals often changes a share by 10 to 60% of itself, and typically moves a centre by 0.1 eV, or by 0.3 for an early metal's d and 0.7 for a metal's p."}, "notes": ["Our DFT code projects the states on free atoms' orbitals, made orthogonal by Löwdin's method, and our own script averages over energy, so counts and shares are approximate.", "A shell's centre is the mean energy of the middle 80% of its filled states, over all its element's atoms, and its marks are the means around their 10% and 90% points. Its count includes its share of the bonds, so a formally empty shell has one too.", "What a shell has below the lowest energy that is counted, as in the 2s bands of N, O and F, is left out, so its count can be short.", "Energies are from the valence-band top, and states are counted down to −12 eV, or −17 for Bi 6s. A shell may have gaps between its marks, so its centre is a mean and needn't be a level. Weight in a distant band can pull a mark far out, and the centre too.", "The shares of the highest filled and the lowest empty state are means over any states that are degenerate with them. Those within 0.3 eV can differ, since a flatter band nearby can outweigh that state.", "The rest of the states lies in shells that aren't named, such as most elements' outer s, or in no orbital, as between the atoms. Most metals' empty p shells aren't projected on, so their neighbours' counts and shares take in part of that weight.", "The d shell of La is wide enough to take in part of the neighbours' states, so its weight in the filled states can be too high.", "The f shell of La is empty in the free atom, so its count is mixed in from other states, and its weight in the filled states depends much on the projection.", "These states are calculated without spin–orbit coupling, which would split Bi 6p and Br 4p.", "The remaining notes are on the crystal's structure and ground state.", "The gap in r²SCAN is typically 20 to 30% too narrow, by our tests.", "With spin–orbit coupling a gap in r²SCAN is usually too narrow, so it needn't be nearer the real one than the gap without."], "values": {"filled_shells": {"La 5d": {"electrons_per_atom": 1.1, "centre_eV": -2.61, "lower_mark_eV": -4.4, "upper_mark_eV": -1.1}, "La 4f": {"electrons_per_atom": 0.2, "centre_eV": -1.39, "lower_mark_eV": -3.6, "upper_mark_eV": -0.6}, "Bi 6s": {"electrons_per_atom": 1.7, "centre_eV": -8.31, "lower_mark_eV": -10.0, "upper_mark_eV": -1.3}, "Bi 6p": {"electrons_per_atom": 1.4, "centre_eV": -3.26, "lower_mark_eV": -4.2, "upper_mark_eV": -1.3}, "O 2p": {"electrons_per_atom": 4.9, "centre_eV": -2.02, "lower_mark_eV": -4.4, "upper_mark_eV": -0.7}, "Br 4p": {"electrons_per_atom": 5.6, "centre_eV": -1.45, "lower_mark_eV": -3.2, "upper_mark_eV": -0.7}}, "shares_within_0.3_eV_of_the_valence_band_top_percent": {"O 2p": 50, "Br 4p": 27, "Bi 6s": 13, "Bi 6p": 6, "La 4f": 1, "La 5d": 1, "the rest": 2}, "shares_within_0.3_eV_of_the_conduction_band_bottom_percent": {"Bi 6p": 76, "O 2p": 3, "Bi 6s": 2, "La 5d": 2, "Br 4p": 2, "the rest": 14}, "shares_of_the_highest_filled_state_percent": {"O 2p": 49, "Br 4p": 28, "Bi 6s": 15, "Bi 6p": 7, "the rest": 1}, "shares_of_the_lowest_empty_state_percent": {"Bi 6p": 79, "La 5d": 2, "Bi 6s": 2, "O 2p": 2, "the rest": 15}}, "structure": {"cell": {"a": 3.974, "c": 9.403}, "sites": [["La", "1a", 0, 0, 0], ["Bi", "2h", 0.5, 0.5, 0.274], ["O", "4i", 0, 0.5, 0.1612], ["Br", "1b", 0, 0, 0.5]], "relaxed_in": "r²SCAN", "starting_structure": "a calculated one, made by putting other elements into a structure from the Materials Project or the Crystallography Open Database and relaxing it with the learned potential PET-OMat"}, "ground_state": {"method": "r²SCAN", "program": "our DFT code", "energy_above_hull_meV_per_atom": 0, "magnetic_order": "none"}, "run_times": {"this_property": ["Our DFT code, r²SCAN single point with density of states (8 atoms, 147 k-points, 1,176-point k-mesh for the density of states): 9 s on 16 vCPUs (Intel Xeon)."]}}